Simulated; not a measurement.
{"formula": "Au3NbTe4", "space_group": "P-43m", "property": "point defect", "of": {"defect": "N on Te's site"}, "method": {"name": "HSE06 supercell at one k-point, with the atoms held where r²SCAN+rVV10 left them after a search in PBEsol, and corrected for its size", "program": "VASP 6.6.1, with our DFT code for the band gap and the permittivities, and pydefect 0.10.1 for the correction"}, "notes": ["Charges from +1 to −1 were calculated, in a supercell of 48 atoms whose images lie 10.8 Å apart. There, at one mean-value k-point, away from Γ, VASP relaxed ten defect structures with PBEsol, and then, with r²SCAN+rVV10, the best at each charge that the defect held. A relaxation stops, often at its first step in the second functional, once it is predicted to gain under 4 meV more in the first or 8 meV in the second, and that gain is counted. One that runs out of steps may have up to 50 meV left. The size correction (after Kumagai and Oba) uses a static permittivity of 11.1.", "Only the nearest neighbours are listed, so longer bonds may be left out.", "The remaining notes are on the crystal's structure and ground state.", "Without spin–orbit coupling, a narrow gap in r²SCAN+rVV10 of a compound of Sb, Te, Hg or Tl can be too wide as well as too narrow."], "caution": "Some of these results are doubtful; see the notes after them.", "structure": {"cell": {"a": 6.209}, "sites": [["Au", "3c", 0, 0.5, 0.5], ["Nb", "1b", 0.5, 0.5, 0.5], ["Te", "4e", 0.2462, 0.2462, 0.2462]], "relaxed_in": "r²SCAN+rVV10", "starting_structure": "a calculated one from the Alexandria database"}, "values": {"host_band_gap_eV": 1.57, "stable_charges": [0, -1], "transition_levels": [{"charges": "0/-1", "above_valence_band_eV": null, "below_conduction_band_eV": null}]}, "ground_state": {"method": "r²SCAN+rVV10", "program": "our DFT code", "energy_above_hull_meV_per_atom": 1, "magnetic_order": "none"}, "notes_on_the_results": {"notes": ["VASP then ran HSE06 on two of the defect's structures and on the perfect cell, with the atoms held. Those are the states that were stable in r²SCAN or might become so, and the hybrid hasn't tested any other charge. The valence-band top is the perfect cell's highest level, moved by r²SCAN's step from its k-point to the true top, and the gap of 1.6 eV is HSE06's by our DFT code. These values leave out spin–orbit coupling, which narrows the ground state's gap by 0.09 eV.", "A carrier is widely spread in the hybrid. In so small a cell its exchange with itself and the size correction then make its level too deep, so that isn't settled. In our tests such acceptors came out 0.15 to 0.35 eV deeper than measured.", "As the Fermi level rises through the gap, the defect's charge goes from 0 to −1. (0/−1) isn't settled, and came out 0.18 eV above the valence-band top and 1.40 eV below the conduction-band bottom. No positive state was found to be stable in the gap.", "Counting from the valence-band top, the study from r²SCAN+rVV10's energies, in the same gap, has (0/−1) shallow, about 0.051 eV from the valence-band top by a hydrogen-like model.", "At a charge of −1, it has 1 Nb at 1.88 Å and 3 Au at 2.30 to 2.33 Å, where Te had 3 Au at 2.70 Å and 1 Nb at 2.73 Å, and lies 0.9 Å off the site. At a charge of 0, with one unpaired electron and 30% of the atoms' spin on two Te, one N, two Au and one Nb, it has 1 Nb at 1.90 Å and 3 Au at 2.26 to 2.31 Å, where Te had 3 Au at 2.70 Å and 1 Nb at 2.73 Å, and lies 0.9 Å off the site.", "At a charge of 0, HSE06 leaves a force of 1.4 eV/Å, net of any in the perfect cell, on an atom, so that state might gain up to some tenths of an eV by relaxing. At a charge of 0 a carrier has a wide orbital, which in so small a cell gains up to 0.09 eV too much by exchange with itself, so it may be bound that much less."], "on_the_method": {"known_error": "Only two deep acceptors' levels were checked, which were 0.06 and 0.13 eV deeper than measured."}}, "run_times": {"this_property": ["Our DFT code, r²SCAN single point, 2 runs (8 atoms): 8 s (54 k-points) and 11 s (256 k-points) on 4 vCPUs (AMD EPYC).", "Our DFT code, r²SCAN single point with band energies, 2 runs (8 atoms, 54 k-points): 11 s (bands at 14 k-points) and 13 s (bands at 19 k-points) on 4 vCPUs (AMD EPYC).", "Our DFT code, HSE06 single point with band energies (8 atoms, 54 k-points, bands at 4 k-points): 65 s on 16 vCPUs (AMD EPYC).", "Our DFT code, r²SCAN single point with band energies (8 atoms, 5×5×5 k-mesh, bands at 4 k-points): 12 s on 4 vCPUs (AMD EPYC).", "Our DFT code, r²SCAN DFPT Γ-point phonons, permittivity and Born charges with their ground state (8 atoms, 5×5×5 k-mesh, further k-points of its own for the field's response): 48 s on 16 vCPUs (AMD EPYC).", "pydefect, finite-size charge corrections, 9 runs: 2 to 4 s each on 4 vCPUs (AMD EPYC), summing to 25 s.", "Its runs, timed or not, include those on the perfect crystal, and the semilocal search for the defect's structures."]}}